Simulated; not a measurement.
{"formula": "CaCr2(P2O7)2", "space_group": "P1", "property": "electric field gradients and quadrupole couplings", "method": {"name": "r²SCAN+U (U = 1 eV on Cr)", "program": "dft", "known_error": "In our tests on 74 crystals, none a known magnet or with a U, 83 quadrupole couplings lay typically 10% from the measured ones, but small ones can be far off, and in four salts with nearly degenerate d orbitals Fe's Mössbauer splittings were mostly 1.6 to 3 times too large."}, "notes": ["The gradients are for atoms at rest. Vzz is the tensor's principal value of largest size. A coupling is the size of eQVzz/h, for the isotope's tabulated quadrupole moment Q (Stone, IAEA, INDC(NDS)-0833, 2021). A site's number counts its element's sites in the structure's order.", "The gradients are those of the magnetic state, whose order, uneven filling of the orbitals or slight distortion can give a site a gradient or an asymmetry that the structure's symmetry forbids. Where it makes a site's atoms differ, the largest is given. An NQR line leaves out the hyperfine field of that order, which would split it.", "The remaining notes are on the crystal's structure and ground state.", "In our tests on oxides, the gap in r²SCAN with a U missed measured ones by 0.5 eV on average, and was about as often too wide as too narrow.", "r²SCAN+U can choose the wrong magnetic order, or give one to a crystal that really has none."], "caution": "Some of these results are doubtful; see the notes after them.", "structure": {"cell": {"a": 6.924, "b": 6.311, "c": 6.276, "alpha": 82.14, "beta": 86.53, "gamma": 65.06}, "sites": [["Ca", "1a", 0.1058, -0.0685, 0.0736], ["Cr", "1a", 0.4111, 0.2113, 0.2358], ["Cr", "1a", 0.9873, 0.3667, 0.5239], ["P", "1a", 0.4342, 0.0797, 0.7537], ["P", "1a", 0.5484, 0.6293, 0.2782], ["P", "1a", 0.8425, 0.9439, 0.4922], ["P", "1a", 0.9493, 0.4965, 1.0077], ["O", "1a", -0.0252, 0.6882, 0.4615], ["O", "1a", 0.0169, 0.6866, 0.9353], ["O", "1a", 0.0776, 0.3265, 0.2088], ["O", "1a", 0.3139, 0.2405, 0.5475], ["O", "1a", 0.3566, 0.8961, 0.8263], ["O", "1a", 0.4139, 0.893, 0.2785], ["O", "1a", 0.3924, 0.5334, 0.2212], ["O", "1a", 0.4377, 0.2273, 0.9243], ["O", "1a", 0.6754, 0.9542, 0.6757], ["O", "1a", 0.68, 0.5034, 0.477], ["O", "1a", 0.7095, 0.6041, 0.0812], ["O", "1a", 0.7202, 0.0776, 0.2824], ["O", "1a", 0.9636, 0.3343, 0.842], ["O", "1a", 0.9883, 0.0525, 0.5456]], "relaxed_in": "r²SCAN+U (U = 1 eV on Cr)", "starting_structure": "a calculated one from the Materials Project"}, "values": {"sites": {"Ca": {"Vzz_1e21_V_per_m2": 2.84, "asymmetry": 0.98, "isotope": "43Ca", "quadrupole_coupling_size_MHz": 2.8, "highest_NQR_line_MHz": 0.538}, "Cr1": {"Vzz_1e21_V_per_m2": 2.86, "asymmetry": 0.31, "isotope": "53Cr", "quadrupole_coupling_size_MHz": 10.4, "highest_NQR_line_MHz": 5.26}, "Cr2": {"Vzz_1e21_V_per_m2": 2.27, "asymmetry": 0.95, "isotope": "53Cr", "quadrupole_coupling_size_MHz": 8.23, "highest_NQR_line_MHz": 4.7}, "P1": {"Vzz_1e21_V_per_m2": 6.27, "asymmetry": 0.65}, "P2": {"Vzz_1e21_V_per_m2": 5.84, "asymmetry": 0.34}, "P3": {"Vzz_1e21_V_per_m2": 4.51, "asymmetry": 0.5}, "P4": {"Vzz_1e21_V_per_m2": -5.47, "asymmetry": 0.85}, "O1": {"Vzz_1e21_V_per_m2": 10.3, "asymmetry": 0.44, "Vzz_axis": "towards a neighbouring P", "isotope": "17O", "quadrupole_coupling_size_MHz": 6.4, "highest_NQR_line_MHz": 1.85}, "O2": {"Vzz_1e21_V_per_m2": 7.95, "asymmetry": 0.14, "Vzz_axis": "towards a neighbouring P", "isotope": "17O", "quadrupole_coupling_size_MHz": 4.92, "highest_NQR_line_MHz": 1.47}, "O3": {"Vzz_1e21_V_per_m2": 8.35, "asymmetry": 0.74, "Vzz_axis": "towards a neighbouring P", "isotope": "17O", "quadrupole_coupling_size_MHz": 5.17, "highest_NQR_line_MHz": 1.43}, "O4": {"Vzz_1e21_V_per_m2": -9.62, "asymmetry": 0.92, "Vzz_axis": "at 82° to its shortest bond (to P)", "isotope": "17O", "quadrupole_coupling_size_MHz": 5.95, "highest_NQR_line_MHz": 1.6}, "O5": {"Vzz_1e21_V_per_m2": 7.99, "asymmetry": 0.31, "Vzz_axis": "towards a neighbouring P", "isotope": "17O", "quadrupole_coupling_size_MHz": 4.95, "highest_NQR_line_MHz": 1.46}, "O6": {"Vzz_1e21_V_per_m2": 10.4, "asymmetry": 0.26, "Vzz_axis": "towards a neighbouring P", "isotope": "17O", "quadrupole_coupling_size_MHz": 6.47, "highest_NQR_line_MHz": 1.91}, "O7": {"Vzz_1e21_V_per_m2": 9.77, "asymmetry": 0.5, "Vzz_axis": "towards a neighbouring P", "isotope": "17O", "quadrupole_coupling_size_MHz": 6.05, "highest_NQR_line_MHz": 1.74}, "O8": {"Vzz_1e21_V_per_m2": 10.3, "asymmetry": 0.12, "Vzz_axis": "at 15° to its shortest bond (to P)", "isotope": "17O", "quadrupole_coupling_size_MHz": 6.35, "highest_NQR_line_MHz": 1.9}, "O9": {"Vzz_1e21_V_per_m2": 14.6, "asymmetry": 0.2, "Vzz_axis": "at 17° to its shortest bond (to P)", "isotope": "17O", "quadrupole_coupling_size_MHz": 9.05, "highest_NQR_line_MHz": 2.69}, "O10": {"Vzz_1e21_V_per_m2": 9.96, "asymmetry": 0.34, "Vzz_axis": "at 15° to its shortest bond (to P)", "isotope": "17O", "quadrupole_coupling_size_MHz": 6.17, "highest_NQR_line_MHz": 1.81}, "O11": {"Vzz_1e21_V_per_m2": 14.5, "asymmetry": 0.18, "Vzz_axis": "at 17° to its shortest bond (to P)", "isotope": "17O", "quadrupole_coupling_size_MHz": 8.96, "highest_NQR_line_MHz": 2.67}, "O12": {"Vzz_1e21_V_per_m2": 9.29, "asymmetry": 0.8, "Vzz_axis": "at 14° to its shortest bond (to P)", "isotope": "17O", "quadrupole_coupling_size_MHz": 5.75, "highest_NQR_line_MHz": 1.57}, "O13": {"Vzz_1e21_V_per_m2": 9.14, "asymmetry": 0.55, "Vzz_axis": "at 12° to its shortest bond (to P)", "isotope": "17O", "quadrupole_coupling_size_MHz": 5.66, "highest_NQR_line_MHz": 1.61}, "O14": {"Vzz_1e21_V_per_m2": 10.2, "asymmetry": 0.1, "Vzz_axis": "towards a neighbouring P", "isotope": "17O", "quadrupole_coupling_size_MHz": 6.3, "highest_NQR_line_MHz": 1.89}}}, "ground_state": {"method": "r²SCAN+U", "program": "dft", "energy_above_hull_meV_per_atom": 19, "magnetic_order": "antiferromagnetic"}, "notes_on_the_results": {"notes": ["By Löwdin's projections, O11's p orbital along the axis of Vzz holds 1.48 electrons, and the two across it 1.82 each on average; O6's p orbital along the axis of Vzz holds 1.54 electrons, and the two across it 1.79 each on average; O9's p orbital along the axis of Vzz holds 1.48 electrons, and the two across it 1.82 each on average. These counts move charge from anions to cations, so they compare only between sites with like neighbours, and to about 0.03 electron. In our tests such counts followed large changes of a gradient, but not always those of about 10%.", "Where the asymmetry is near 1, Vzz's sign and axis say little.", "The remaining notes are on the crystal's structure and ground state.", "The crystal's relaxation moved far from the starting structure."]}, "run_times": {"this_property": ["r²SCAN+U single point with electric field gradients (42 atoms, 90 k-points, spin-polarised): 81 s on 16 vCPUs (AMD EPYC).", "r²SCAN+U single point (42 atoms, 90 k-points, spin-polarised): 77 s on 16 vCPUs (AMD EPYC).", "Together these used 42 vCPU-minutes."]}}